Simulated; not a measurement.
{"formula": "VTiO3", "space_group": "C2/c", "property": "random alloy", "of": {"alloy": "(V1-xTix)2O3", "x": 0.5}, "method": {"name": "r²SCAN+U (U = 1 eV on V and 1.4 eV on Ti) on a special quasirandom cell of 60 atoms, at 0 K and without the entropy of mixing; the gap is HSE06's without spin–orbit coupling, from that cell's highest filled level to its lowest empty one", "program": "The DFT code, and icet 4.0 for the arrangement", "known_error": "In our tests on seven magnetic oxides of Ti or V, HSE06's gap was 0.9 to 2.2 eV wider than the measured one."}, "notes": ["Those differ slightly, which adds to the error of any difference between the runs, and can by itself fail a check.", "The gap is that of one small arrangement, whose outermost levels may lie on a few atoms, so it can differ in a larger cell.", "HSE06 can hold up the moments of an open d shell, and open a false gap in a compound that is really a metal, or make a real gap far too wide.", "r²SCAN+U can choose the wrong magnetic order for an end member, or give one to a crystal that really has none.", "The distances are means over each shared site's 6 nearest atoms.", "The formation energy is relative to V's fitted energy, Ti's fitted energy and O₂'s fitted energy."], "caution": "Some of these results are doubtful; see the notes after them.", "structure": {"cell": {"a": 8.827, "b": 5.062, "c": 5.543, "beta": 122.39}, "sites": [[{"V": 0.5, "Ti": 0.5}, "8f", 0.0982, 0.2493, 0.0464], ["O", "4e", 0, 0.0601, 0.25], ["O", "8f", 0.1546, 0.404, 0.7521]], "relaxed_in": "r²SCAN+U", "starting_structure": "one between the relaxed V2O3 and Ti2O3, both begun in the structure of V2O3, which is a measured one from the Crystallography Open Database"}, "values": {"band_gap_eV": 0.75, "mixing_energy_meV_per_atom": -23.0, "interaction_parameter_eV_per_shared_site": -0.23, "formation_energy_eV_per_atom": -2.855, "net_spin_moment_μB_per_atom": null, "mean_sizes_of_spin_moments_in_atomic_spheres_μB": {"V": 1.9, "Ti": 0.11}, "density_g_per_cm3": 4.66, "volume_Å3_per_atom": 10.46, "volume_above_vegards_law_percent": -0.2, "mean_nearest_neighbour_distances_Å": {"V–O": 2.08, "Ti–O": 2.01}}, "ground_state": {"method": "r²SCAN+U", "program": "dft", "energy_above_hull_meV_per_atom": 49}, "notes_on_the_results": {"notes": ["Among measured and predicted phases the hull is of TiVO3 (R-3), and lies 72 meV per atom below the end members in this structure, from which the mixing energy is taken.", "The cell's spins were started in the antiferromagnetic order that was found for V2O3, with its ions' orbitals filled as in the end members. No other start was tried, so a lower state may exist, and a real alloy's spins may be disordered. The mixing energy is taken from each end member's own lowest state, which for Ti2O3 is antiferromagnetic.", "The cell's net moment of 0.07 μB per atom doesn't count as a value, since it depends on how this one arrangement shares the atoms between the two directions of spin.", "A U can give moments to a compound with one d electron that really has none, as it does the metal SrVO₃, and VO₂, whose ions really pair. An end member here has similarly small moments, so the alloy's values may share that doubt.", "The structure is the supercell's average, in V2O3's symmetry, and the atoms lie up to 0.17 Å from its sites. A learned potential took the relaxation's first steps, and DFT finished it.", "The crystal lies 49 meV per atom above another structure of this formula, one from the Materials Project in space group R-3. That structure has a formation energy of −2.905 eV per atom and 10.5 Å³ per atom, and is listed with 10 atoms in its primitive cell. On its own mesh of k-points, that structure's gap is 1.1 eV in r²SCAN+U (a full calculation may find another magnetic order, and a gap that differs by about 1 eV)."]}, "run_times": {"this_property": ["r²SCAN+U single point, 18 runs: from 5 s (10 atoms, 320 k-points, light settings) to 43 s (20 atoms, 48 k-points, spin-polarised) on 4 vCPUs, summing to 4.6 min.", "r²SCAN+U single point, 114 runs: from 6 s (20 atoms, 200 k-points, spin-polarised, light settings) to 4.5 min (60 atoms, 60 k-points, spin-polarised) on 16 vCPUs, summing to 53 min.", "r²SCAN+U search for the lowest filling of the orbitals, 6 runs (spin-polarised, light settings): from 11 s (20 atoms, 18 k-points) to 3.0 min (20 atoms, 12 k-points) on 4 vCPUs, summing to 7.3 min.", "r²SCAN+U relaxation (10 atoms, 432 k-points, spin-polarised, 5 steps): 16 s on 4 vCPUs (Intel Xeon 6975P-C).", "r²SCAN+U relaxation, 23 runs: from 18 s (20 atoms, 90 k-points, spin-polarised, 10 steps) to 5.9 min (60 atoms, 36 k-points, spin-polarised, 5 steps) on 16 vCPUs (AMD EPYC), summing to 32 min.", "r²SCAN+U single point with band energies, 10 runs (spin-polarised): from 7 s (20 atoms, 200 k-points, bands at 8 k-points) to 11 min (60 atoms, 60 k-points, bands at 157 k-points) on 16 vCPUs (AMD EPYC), summing to 23 min.", "The learned potential PET-MAD, first guess at the structure, which DFT may not use (20 atoms): 13 s on 4 vCPUs (AMD EPYC).", "r²SCAN+U single point, 4 runs (20 atoms, 90 k-points, spin-polarised, light settings): 58 s to 3.8 min each on 16 vCPUs (AMD EPYC), summing to 7.1 min.", "The learned potential PET-OMat, relaxations of the shaken end members, with the choice of their supercell (60 atoms): 28 s on 4 vCPUs (Intel Xeon).", "icet and the learned potential PET-OMat, search for a special quasirandom structure, and its relaxation to start DFT from (60 atoms): 27 s on 4 vCPUs (Intel Xeon).", "r²SCAN+U relaxation, unconverged (60 atoms, 36 k-points, spin-polarised, 7 steps): 13 min on 16 vCPUs (AMD EPYC).", "HSE06 single point with band energies, 3 runs (60 atoms, 12 k-points, spin-polarised): from 4.8 min (bands at 4 k-points) to 10 min (bands at 14 k-points) on 32 vCPUs (AMD EPYC), summing to 24 min.", "PBEsol+U single point (60 atoms, 6 k-points, spin-polarised): 77 s on 16 vCPUs (AMD EPYC).", "PBEsol+U search for the lowest filling of the orbitals (60 atoms, 6 k-points, spin-polarised, light settings): 3.3 min on 16 vCPUs (AMD EPYC).", "PBEsol+U single point (60 atoms, 6 k-points, spin-polarised): 25 s on 16 vCPUs (AMD EPYC).", "HSE06 single point with band energies (60 atoms, 12 k-points, bands at 4 k-points, spin-polarised): 30 min on 32 vCPUs (AMD EPYC).", "Together these used 65 vCPU-hours.", "Its runs, timed or not, include those on its pure end members."]}}